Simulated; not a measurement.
{"formula": "Ba5SnTe6", "space_group": "C2/m", "property": "Mössbauer parameters", "of": {"nucleus": "119Sn"}, "method": {"name": "r²SCAN+rVV10", "program": "dft", "known_error": "In our tests its isomer shifts missed 27 measured ones by 0.12 mm/s on average, and its splittings were typically a quarter off, and too large for tin(II)."}, "notes": ["The parameters are for atoms at rest. Velocities are for the γ ray of 23.87 keV. The splitting has the sign of eQVzz, for the excited level's tabulated quadrupole moment Q of −132 mb (Stone, IAEA, INDC(NDS)-0833, 2021).", "The isomer shift is against CaSnO₃ or SnO₂, from the density at the nucleus by a straight line that is fitted to the measured shifts of 27 sites. How well it ranks similar crystals hasn't been tested.", "Spin–orbit coupling is left out, which can move the gradients at and beside Sn and Te. In our tests it moved some heavy elements' by next to nothing, and Bi's in Bi₂Se₃ by over half.", "The remaining notes are on the crystal's structure and ground state.", "The gap in r²SCAN+rVV10 is typically 20 to 30% too narrow, by our tests.", "With spin–orbit coupling a gap in r²SCAN+rVV10 is usually too narrow, so it needn't be nearer the real one than the gap without."], "values": {"sites": {"Sn": {"isomer_shift_mm_per_s": 3.83, "quadrupole_splitting_mm_per_s": 0.01, "Vzz_1e21_V_per_m2": -0.128, "asymmetry": 0.25, "Vzz_axis": "at 14° to its shortest bond (to Te)"}}}, "structure": {"cell": {"a": 8.472, "b": 14.67, "c": 8.472, "beta": 109.51}, "sites": [["Ba", "2a", 0, 0, 0], ["Ba", "4g", 0, 0.3315, 0], ["Ba", "4h", 0, 0.1661, 0.5], ["Sn", "2d", 0, 0.5, 0.5], ["Te", "4i", 0.2618, 0, 0.7429], ["Te", "8j", 0.2403, 0.34, 0.7414]], "relaxed_in": "r²SCAN+rVV10", "starting_structure": "a calculated one from the Alexandria database"}, "ground_state": {"method": "r²SCAN+rVV10", "program": "dft", "energy_above_hull_meV_per_atom": 37, "magnetic_order": "none"}, "notes_on_the_results": {"notes": ["By Löwdin's projections, Sn's valence shell holds 1.94 s and 1.70 p electrons, of which the p orbital along the axis of Vzz holds 0.57 electrons, and the two across it 0.57 each on average. These counts move charge from anions to cations, so they compare only between sites with like neighbours, and to about 0.03 electron. In our tests an imbalance of under 0.2 electron followed the gradient poorly. In a few test crystals an s electron was worth about +3.6 mm/s of shift, and a p electron −0.4."]}, "run_times": {"this_property": ["r²SCAN+rVV10 single point with electric field gradients (12 atoms, 84 k-points): 15 s on 16 vCPUs (AMD EPYC).", "r²SCAN+rVV10 single point (12 atoms, 84 k-points): 20 s on 16 vCPUs (AMD EPYC).", "Together these used 9.3 vCPU-minutes."]}}